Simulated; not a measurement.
{"formula": "Zn2GaV3O8", "space_group": "R-3", "property": "lattice thermal conductivity", "of": {"temperature_K": 300}, "method": {"name": "the phonons' Boltzmann equation with three-phonon, four-phonon and isotope scattering but none by spins, and wave-like tunnelling between branches, on forces from r²SCAN+U", "program": "The DFT code, phono3py 4.13 and FourPhonon 1.3, with our own scripts for the force constants", "known_error": "In our test of r²SCAN near 300 K on 44 crystals that are bonded in three dimensions, it lay typically 13% above single crystals' measured values and 50% above polycrystals', and one in ten was off by a factor of 2. None of those was a metal or a magnet, or held hydrogen."}, "notes": ["The conductivity is a mean over directions, for the perfect lattice as it is at 0 K, whether or not that survives to this temperature.", "The force constants were fitted to the forces in 50 randomly displaced supercells, with Born charges found by perturbation theory with PBEsol+U, on the crystal as relaxed in that, with a U of 2.4 eV on V.", "The forces are those of the antiferromagnetic state that was calculated, at 0 K. Heat that the spins carry is left out, and so is their scattering of phonons. That scattering would lower the lattice's part, above all where the spins are disordered. In our test at 300 K, MnF₂, MnO and MnTe, and NiO and Fe₂O₃ with a U, came out at 0.7 to 1.4 times their measured conductivities, but Cr₂O₃ at 3.4 times.", "The strongest bonds set the cubic forces' share, which says little of a loosely held atom.", "The carriers' medians are weighted by the heat that each mode carries, and that of the free path needn't be the product of the other two. These medians follow whichever modes still carry the heat, so more scattering can raise them.", "Branches are counted from the lowest at each wavevector.", "The phonons' mesh has 729 wavevectors, and a listed mode's share of the heat is that of all its equivalent wavevectors together. The modes nearest Γ also stand for the longer waves that the mesh misses, so their shares, and those of the lowest frequencies, depend on the mesh.", "Tunnelling between branches is in the conductivity, and is left out of the shares of the heat and of the medians.", "The crystal is taken as perfectly ordered, and any mixing of its elements on one kind of site, as in a solid solution, would usually lower the conductivity, and greatly if their masses differ widely.", "An element's sites are numbered in the order in which the structure lists them.", "The heat capacity and the diffusivity too are the vibrations' alone.", "Wavevectors q are in the reciprocal axes of the conventional cell.", "The remaining notes are on the crystal's structure and ground state.", "In our tests on oxides, the gap in r²SCAN with a U missed measured ones by 0.5 eV on average, and was about as often too wide as too narrow.", "r²SCAN+U can choose the wrong magnetic order, or give one to a crystal that really has none.", "With a U, an order of the d orbitals can distort a crystal far more than it really does."], "values": {"conductivity_W_per_m_K": 24, "conductivity_by_axis_W_per_m_K": {"a": 23, "b": 23, "c": 24}, "isotopically_pure_conductivity_W_per_m_K": 24, "conductivity_in_100_nm_grains_W_per_m_K": 9.7, "conductivity_by_axis_within_one_100_nm_grain_W_per_m_K": {"a": 9.6, "b": 9.6, "c": 10}, "frequency_below_which_heat_is_carried_in_100_nm_grains_cm-1": {"50%": 102, "90%": 237}, "percent_of_heat_by_the_lowest_three_branches_in_100_nm_grains": 73, "lattice_thermal_diffusivity_mm2_per_s": 8.0, "isochoric_heat_capacity_MJ_per_m3_K": 2.95, "heat_carriers": {"median_free_path_nm": 180, "median_speed_km_per_s": 3.7, "median_lifetime_ps": 40, "percent_of_heat_capacity_that_carries_half_the_heat": 0.52}, "frequency_below_which_heat_is_carried_cm-1": {"50%": 70, "90%": 165}, "percent_of_heat_by_frequency_cm-1": {"0 to 50": 24, "50 to 75": 30, "75 to 100": 20, "100 to 125": 12, "125 to 150": 3, "150 to 175": 1, "175 to 200": 2, "200 to 225": 3, "225 to 250": 2, "over 250": 3}, "percent_of_heat_by_branch": {"1": 28, "2": 35, "3": 25, "4": 1, "5": 0, "6": 0, "7 to 42": 10}, "modes_that_carry_the_most_heat": [{"branch": 3, "at": "q = (1/9, 0, 0)", "equivalent_wavevectors": 6, "frequency_cm-1": 53, "speed_km_per_s": 7.2, "lifetime_ps": 84, "percent_of_heat": 7.4}, {"branch": 2, "at": "q = (1/9, 0, 0)", "equivalent_wavevectors": 6, "frequency_cm-1": 28, "speed_km_per_s": 3.8, "lifetime_ps": 220, "percent_of_heat": 5.5}, {"branch": 1, "at": "q = (1/9, 0, 0)", "equivalent_wavevectors": 6, "frequency_cm-1": 26, "speed_km_per_s": 3.7, "lifetime_ps": 170, "percent_of_heat": 4.0}, {"branch": 3, "at": "q = (1/9, 0, 1/3)", "equivalent_wavevectors": 6, "frequency_cm-1": 78, "speed_km_per_s": 7.1, "lifetime_ps": 42, "percent_of_heat": 3.3}, {"branch": 2, "at": "q = (0, 1/9, 1/3)", "equivalent_wavevectors": 6, "frequency_cm-1": 43, "speed_km_per_s": 4.0, "lifetime_ps": 130, "percent_of_heat": 3.3}, {"branch": 2, "at": "q = (1/9, 0, 1/3)", "equivalent_wavevectors": 6, "frequency_cm-1": 43, "speed_km_per_s": 4.1, "lifetime_ps": 120, "percent_of_heat": 3.1}, {"branch": 3, "at": "q = (0, 0, 1/3)", "equivalent_wavevectors": 2, "frequency_cm-1": 59, "speed_km_per_s": 7.6, "lifetime_ps": 77, "percent_of_heat": 3.0}, {"branch": 3, "at": "q = (0, 1/9, 1/3)", "equivalent_wavevectors": 6, "frequency_cm-1": 74, "speed_km_per_s": 7.0, "lifetime_ps": 39, "percent_of_heat": 3.0}], "heat_capacity_weighted_anharmonic_linewidth_percent_of_frequency": 1.1, "cubic_forces_at_classical_thermal_displacements_percent_of_harmonic": 16, "four_phonon_percent_of_heat_carrying_phonons_scattering": 3, "tunnelling_percent_of_conductivity": 1}, "structure": {"cell": {"a": 5.915, "c": 14.672}, "sites": [["Zn", "6c", 0, 0, 0.3744], ["Ga", "3a", 0, 0, 0], ["V", "9d", 0.5, 0, 0.5], ["O", "6c", 0, 0, 0.2387], ["O", "18f", 0.0298, 0.5068, 0.7513]], "relaxed_in": "r²SCAN+U (U = 1 eV on V)", "starting_structure": "a guess, made by putting other elements into another crystal's structure, and relaxing or resizing it with learned potentials"}, "ground_state": {"method": "r²SCAN+U", "program": "dft", "energy_above_hull_meV_per_atom": 8, "magnetic_order": "antiferromagnetic"}, "notes_on_the_results": {"notes": ["The conductivity would be 4% higher without four-phonon scattering, and unchanged in the relaxation-time approximation.", "Our own correction for the longest sound waves, which phono3py's mesh samples poorly, gives 16% of the conductivity.", "The grains' walls are taken to scatter every phonon. The conductivity in grains includes 0.30 W/(m K) of tunnelling, which was calculated again with the walls' scattering added to the modes' widths. The values by axis within one grain include tunnelling.", "By the fitted force constants, the lowest optical mode at Γ is 158 cm⁻¹, moving the atoms mostly along c, with 50% of its kinetic energy on Zn, 30% on Ga and 10% on O; and the lowest mode of the waves that double the cell, at q = (0, 0, 3/2), is 99 cm⁻¹, moving the atoms mostly perpendicular to c, with 44% of its kinetic energy on V, 31% on Zn and 24% on O (18% on O2). A mode can be low because its atoms are heavy, so these shares needn't show which atom is held most loosely.", "A separate calculation of its harmonic spectrum, by frozen waves, found no imaginary mode at its own wavevectors.", "The remaining notes are on the crystal's structure and ground state.", "The crystal's structure is within 0.1 Å of space group R-3m.", "The crystal's relaxation began in space group R-3m with 14 atoms in the primitive cell, and didn't keep that symmetry."]}, "run_times": {"this_property": ["Drawing of randomly displaced supercells: 3 s on 4 vCPUs (AMD EPYC).", "r²SCAN+U single point, 54 runs (spin-polarised): from 50 s (84 atoms, 6 k-points) to 19 min (140 atoms, 12 k-points) on 16 vCPUs, summing to 2.2 h.", "PBEsol+U single point, 2 runs (28 atoms, 32 k-points, spin-polarised): 14 to 16 s each on 4 vCPUs (AMD EPYC).", "PBEsol+U search for the lowest filling of the orbitals (28 atoms, 16 k-points, spin-polarised, light settings): 2.6 min on 4 vCPUs (AMD EPYC).", "PBEsol+U relaxation, 2 runs (28 atoms, spin-polarised): 18 s (32 k-points, 8 steps) and 19 s (196 k-points, 2 steps) on 16 vCPUs (AMD EPYC).", "PBEsol+U single point with band energies, 2 runs (28 atoms, 196 k-points, spin-polarised): 25 s (bands at 52 k-points) and 25 s (bands at 45 k-points) on 16 vCPUs (AMD EPYC).", "PBEsol+U DFPT permittivity and Born charges with their ground state (28 atoms, 64 k-points, further k-points of its own for the field's response, spin-polarised): 81 s on 16 vCPUs (AMD EPYC).", "phono3py and FourPhonon, phonon Boltzmann transport with three-phonon scattering and randomly sampled four-phonon processes, after a fit of force constants to given forces (14 atoms, 729 three-phonon q-points): 8.7 min on 16 vCPUs (AMD EPYC).", "Together these used 39 vCPU-hours."]}}